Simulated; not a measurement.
{"formula": "K4Y3SbSe8", "space_group": "R-3m", "property": "Bader charges", "method": {"name": "r²SCAN+rVV10, with Bader's analysis of the density", "program": "our DFT code", "known_error": "In our tests on over 100 crystals, our DFT code's and VASP's mean charges of an element differed by 0.01 e in the median, and by about 0.3 e at most, in perchlorates, where our DFT code's match a calculation with all the electrons."}, "notes": ["Sites are numbered by element in the order of the structure's list, and are given only where an element's atoms differ by 0.05 e or more.", "A Bader charge is not an oxidation state: in a salt it's usually smaller, and in an alloy it also counts how the atoms share the space.", "Our own script averages the atoms' charges, and gives any maximum of the density on a bond between two like atoms of a non-metal or metalloid to those atoms.", "The values leave out spin–orbit coupling.", "The remaining notes are on the crystal's structure and ground state.", "The gap in r²SCAN+rVV10 is typically 20 to 30% too narrow, by our tests."], "structure": {"cell": {"a": 8.372, "c": 22.639}, "sites": [["K", "3a", 0, 0, 0], ["K", "9e", 0.5, 0, 0], ["Y", "9d", 0.5, 0, 0.5], ["Sb", "3b", 0, 0, 0.5], ["Se", "6c", 0, 0, 0.2361], ["Se", "18h", 0.1662, 0.8338, 0.0974]], "relaxed_in": "r²SCAN+rVV10", "starting_structure": "a calculated one from the Alexandria database"}, "values": {"mean_charges_e": {"K": 0.79, "Y": 1.97, "Sb": 1.1, "Se": -1.28}, "charges_of_unlike_sites_e": {"Se1": -1.39, "Se2": -1.24}, "mean_basin_volumes_Å3": {"K": 21.2, "Y": 15.4, "Sb": 22.1, "Se": 38.1}}, "ground_state": {"method": "r²SCAN+rVV10", "program": "our DFT code", "energy_above_hull_meV_per_atom": 5, "magnetic_order": "none"}, "run_times": {"this_property": ["Our DFT code, r²SCAN+rVV10 single point with Bader charges (16 atoms, 108 k-points): 55 s on 4 vCPUs (Intel Xeon)."]}}